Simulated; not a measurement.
{"material": "amorphous SiO₂/largely crystalline HfO₂ with an oxide layer of 50% Al and 50% In", "family": "dipole layers between amorphous silica and largely crystalline hafnia", "design": {"dopant": "Al", "codopant": "In", "share": 50}, "added_cations_1e14_per_cm2": {"Al": 3.63, "In": 3.63}, "method": "Learned potentials made this structure. NEP89 quenched the two films, and PET-MAD relaxed them, and then, with every mass set to 25 u, melted the middle of the stack at 5000 K, held it at 3200 K for 4.5 ps, cooled it to 1400 K in 9 ps and then to 100 K, and relaxed it. r²SCAN at 500 eV (PAW, Γ point, dipole correction) then relaxed it for up to 12 steps, towards 0.12 eV/Å. Atoms tagged 0 stayed where the potentials put them, and those tagged 2 moved as one body. The undoped stacks' and crystalline oxides' values were calculated beforehand in the DFT code, with the same PAW files. A threshold shift is the vacuum step of a blank, which is the same stack with a layer of HfO₂, less this stack's.", "check_against_measurements": "This method missed its check: for six elements, differences between mean shifts were 0.32 V off, where 0.25 was allowed and predicting no change gives 0.44. That supports a large change's direction, and not its size. The other quantities are unchecked. Measured with Al alone, in other stacks: +40 mV for each 10¹⁴/cm² (Suarez-Segovia et al., IEEE Electron Device Letters), and +0.12 V for 0.56 nm of its oxide (Zheng et al., IEEE Transactions on Electron Devices, 2022). No measured shift was compared for In.", "limits": "There is no silicon channel, gate metal or fixed charge, and the layer was put at the interface by hand. The potentials have no explicit long-range electrostatics. PET-MAD's energies favour large dipoles more than r²SCAN's do, so it probably exaggerates differences between layers. The slab's free faces can set its gap. The melt's height is fixed by an assumed volume for each oxide, which the added thickness mostly repeats.", "note": "This is one small glass. Its step scatters from glass to glass by 0.6 to 1.2 V, depending on the layer, so only the mean of many is a prediction. A state's shares are as the DFT code divides it among the atoms, and another division would give other shares.", "zero_of_the_shifts": "The blank only adds HfO₂ to HfO₂, which should shift nothing, yet its vacuum step lies 0.26 ± 0.05 V from that of the stack with no layer, for an unknown cause. So the zero of these shifts is unsure by about that much, and those from the blank were mostly more negative than the measured ones.", "threshold_shift_of_all_cells_V": {"mean": 0.037, "standard_error": 0.075, "cells": 128, "mean_from_the_stack_with_no_layer": 0.302}, "r2SCAN": {"vacuum_step_hafnia_less_silica_eV": -1.687, "slab_gap_eV": 3.557, "highest_filled_state_shares": {"O": 0.96, "Si": 0.01, "Hf": 0.0, "Al": 0.02, "In": 0.01}, "lowest_empty_state_shares": {"O": 0.57, "Si": 0.03, "Hf": 0.08, "Al": 0.01, "In": 0.3}, "threshold_shift_V": -0.142, "largest_force_left_eV_per_angstrom": 0.108, "dopants": {"Al": {"effective_coordination_number": 4.08, "oxygen_bond_angstrom": 1.794, "share_of_its_oxygens_on_Si": 0.47, "share_of_its_oxygens_on_Hf": 0.53}, "In": {"effective_coordination_number": 4.67, "oxygen_bond_angstrom": 2.122, "share_of_its_oxygens_on_Si": 0.39, "share_of_its_oxygens_on_Hf": 0.67}}, "Si_O_Si_bridges": 41, "oxygens_on_one_Si": 14, "O_O_bonds": 0}, "structure_from_the_learned_potentials": {"cell_angstrom": [10.5, 10.5, 29.0], "elements": "O O Si O O Si O O O O Si Si O Si O O Si Si Si O Si O O O Si Si O O O O Si Si O O O O Si O O O O O Si O Si Si O Si O O O O Si O O O O O O O O Si O Si Si Si O O Si O O O O O Hf O O O O O O Hf Hf Hf Hf O Hf Hf O O O O O O O Hf O Hf O O O O O O Hf O Hf Hf O O Hf O Hf O O O O O Hf Hf Hf O O Hf O O O Hf O O O Hf Hf O O Hf O O O O Hf Hf O O O O O Al O In O O In In O Al Al O Al O O O In O", "tags": "10011100110111100111001010010100011010000001010000110001011001111111010121122121211112211111222221211221122211222122111111112222111221221211222211111111111111111111", "positions_angstrom": [[10.481, 2.011, 14.11], [4.109, 6.675, 7.585], [1.584, 4.051, 8.108], [9.513, 7.949, 11.973], [7.809, 6.598, 10.516], [1.967, 4.374, 11.352], [2.352, 7.379, 5.831], [8.678, 5.124, 7.725], [4.126, 1.363, 10.599], [8.611, 3.271, 9.8], [1.629, 8.667, 6.552], [1.107, 6.46, 13.248], [0.271, 10.035, 13.045], [1.669, 9.477, 9.43], [7.087, 8.213, 12.517], [1.655, 8.47, 8.178], [7.398, 9.168, 8.641], [4.848, 10.077, 17.218], [8.107, 8.021, 11.256], [3.348, 5.137, 11.667], [3.836, 0.393, 6.41], [2.869, 3.189, 7.64], [4.682, 10.034, 15.547], [0.127, 3.354, 7.944], [5.525, 8.222, 12.112], [7.943, 5.652, 6.361], [7.91, 9.407, 5.541], [0.503, 9.202, 10.457], [6.96, 10.434, 7.721], [3.216, 9.455, 9.971], [5.672, 6.67, 8.004], [6.789, 10.482, 6.1], [5.194, 10.15, 5.86], [1.719, 0.618, 9.169], [8.506, 2.579, 12.413], [5.534, 3.272, 6.766], [0.351, 8.841, 12.015], [0.074, 8.82, 6.064], [6.182, 8.06, 8.7], [6.534, 6.389, 6.673], [7.602, 4.289, 5.489], [2.514, 9.981, 6.158], [3.943, 3.288, 6.41], [5.314, 9.712, 11.533], [9.007, 8.393, 6.267], [7.638, 2.918, 11.084], [3.984, 0.674, 8.015], [2.973, 6.073, 6.579], [8.116, 2.613, 7.392], [3.692, 1.853, 5.656], [1.898, 2.942, 12.083], [1.708, 4.299, 9.74], [9.042, 3.619, 8.239], [3.614, 4.779, 5.756], [7.008, 1.477, 5.456], [5.381, 6.738, 11.298], [8.846, 6.849, 5.714], [5.074, 1.252, 13.133], [10.418, 6.71, 14.309], [8.65, 8.45, 7.865], [5.913, 5.393, 8.973], [3.348, 0.542, 9.474], [8.238, 3.204, 14.962], [8.842, 2.111, 13.955], [5.325, 0.872, 11.604], [6.448, 5.699, 10.509], [1.531, 7.824, 12.468], [6.707, 4.282, 11.251], [7.038, 2.917, 6.226], [7.889, 9.264, 10.188], [1.665, 5.462, 7.33], [6.644, 1.615, 10.962], [0.435, 6.031, 23.538], [9.047, 2.49, 19.858], [2.706, 4.511, 19.435], [8.075, 7.772, 21.529], [5.355, 0.777, 21.724], [0.84, 1.089, 19.165], [8.12, 2.52, 23.484], [1.75, 6.4, 19.127], [0.43, 2.531, 23.543], [8.078, 7.926, 19.321], [3.232, 7.848, 19.334], [0.717, 0.037, 14.925], [6.15, 6.554, 17.054], [0.428, 9.533, 23.544], [6.827, 4.271, 23.111], [9.479, 7.092, 16.007], [3.337, 4.208, 17.557], [4.155, 6.527, 16.264], [4.484, 7.763, 13.28], [4.568, 8.552, 17.742], [8.075, 4.269, 21.526], [8.119, 9.517, 23.49], [5.354, 4.276, 21.721], [1.577, 7.782, 23.115], [0.105, 0.779, 21.727], [2.726, 0.654, 19.462], [2.825, 7.788, 21.528], [3.622, 2.567, 19.736], [9.466, 9.511, 19.814], [8.075, 0.768, 21.531], [5.354, 7.78, 21.723], [0.566, 5.838, 16.742], [7.524, 0.784, 19.478], [0.102, 7.781, 21.728], [4.239, 2.527, 22.01], [6.826, 7.772, 23.114], [6.498, 2.568, 19.21], [9.857, 7.593, 18.061], [1.575, 0.781, 23.118], [8.124, 6.016, 23.484], [9.49, 2.526, 22.013], [9.312, 5.87, 19.844], [5.678, 2.525, 23.538], [2.871, 9.533, 23.489], [6.884, 6.257, 18.954], [8.943, 4.036, 17.769], [7.74, 4.304, 19.243], [2.41, 5.218, 16.05], [0.028, 9.78, 18.069], [7.424, 8.274, 17.257], [6.168, 4.492, 17.247], [10.183, 2.453, 18.119], [2.826, 4.279, 21.525], [2.876, 6.032, 23.479], [2.873, 2.534, 23.487], [9.492, 6.025, 22.012], [2.537, 6.244, 14.133], [3.97, 9.61, 20.012], [4.104, 6.03, 19.86], [9.488, 9.528, 22.016], [6.824, 0.772, 23.116], [3.81, 0.734, 17.744], [5.682, 6.025, 23.535], [4.243, 6.028, 22.007], [6.869, 9.451, 19.719], [0.104, 4.276, 21.727], [1.833, 9.058, 15.571], [0.843, 4.038, 18.799], [1.58, 4.279, 23.113], [4.238, 9.529, 22.014], [5.677, 9.524, 23.542], [2.825, 0.786, 21.532], [0.823, 5.284, 12.183], [7.68, 6.215, 15.793], [5.036, 2.358, 15.686], [4.26, 1.147, 14.66], [5.182, 5.067, 14.018], [7.835, 10.244, 16.194], [9.728, 9.193, 16.031], [8.337, 0.622, 14.437], [4.936, 2.738, 17.741], [6.399, 3.96, 15.106], [2.483, 1.132, 14.397], [0.136, 5.874, 18.564], [1.616, 2.589, 13.736], [6.275, 0.322, 17.485], [4.134, 5.905, 12.986], [1.992, 3.753, 14.97], [8.8, 0.719, 17.916], [0.422, 0.98, 16.73], [3.554, 8.19, 15.108], [1.837, 9.237, 18.704]]}, "structure_after_r2SCAN": {"cell_angstrom": [10.5, 10.5, 29.0], "elements": "O O Si O O Si O O O O Si Si O Si O O Si Si Si O Si O O O Si Si O O O O Si Si O O O O Si O O O O O Si O Si Si O Si O O O O Si O O O O O O O O Si O Si Si Si O O Si O O O O O Hf O O O O O O Hf Hf Hf Hf O Hf Hf O O O O O O O Hf O Hf O O O O O O Hf O Hf Hf O O Hf O Hf O O O O O Hf Hf Hf O O Hf O O O Hf O O O Hf Hf O O Hf O O O O Hf Hf O O O O O Al O In O O In In O Al Al O Al O O O In O", "tags": "10011100110111100111001010010100011010000001010000110001011001111111010121122121211112211111222221211221122211222122111111112222111221221211222211111111111111111111", "positions_angstrom": [[10.481, 2.084, 13.946], [4.109, 6.675, 7.585], [1.584, 4.051, 8.108], [9.481, 8.031, 11.976], [7.798, 6.637, 10.529], [2.021, 4.423, 11.296], [2.352, 7.379, 5.831], [8.678, 5.124, 7.725], [4.067, 1.464, 10.516], [8.61, 3.343, 9.788], [1.629, 8.667, 6.552], [1.146, 6.557, 13.1], [0.331, 10.13, 12.887], [1.596, 9.538, 9.376], [7.036, 8.297, 12.47], [1.655, 8.47, 8.178], [7.398, 9.168, 8.641], [4.853, 10.282, 17.004], [8.088, 8.073, 11.244], [3.404, 5.182, 11.6], [3.836, 0.393, 6.41], [2.869, 3.189, 7.64], [4.718, 10.215, 15.341], [0.127, 3.354, 7.944], [5.496, 8.348, 11.996], [7.943, 5.652, 6.361], [7.91, 9.407, 5.541], [0.364, 9.273, 10.325], [6.96, 10.434, 7.721], [3.103, 9.544, 10.018], [5.672, 6.67, 8.004], [6.789, 10.482, 6.1], [5.194, 10.15, 5.86], [1.664, 0.667, 9.062], [8.469, 2.656, 12.325], [5.534, 3.272, 6.766], [0.324, 8.912, 11.889], [0.074, 8.82, 6.064], [6.182, 8.06, 8.7], [6.534, 6.389, 6.673], [7.602, 4.289, 5.489], [2.514, 9.981, 6.158], [3.943, 3.288, 6.41], [5.329, 9.813, 11.353], [9.007, 8.393, 6.267], [7.599, 2.987, 11.015], [3.984, 0.674, 8.015], [2.973, 6.073, 6.579], [8.116, 2.613, 7.392], [3.692, 1.853, 5.656], [1.955, 2.984, 11.993], [1.732, 4.341, 9.706], [9.042, 3.619, 8.239], [3.614, 4.779, 5.756], [7.008, 1.477, 5.456], [5.355, 6.816, 11.245], [8.846, 6.849, 5.714], [5.113, 1.366, 12.978], [10.456, 6.834, 14.146], [8.65, 8.45, 7.865], [5.913, 5.393, 8.973], [3.275, 0.595, 9.44], [8.273, 3.234, 14.884], [8.849, 2.167, 13.83], [5.312, 0.97, 11.454], [6.434, 5.748, 10.498], [1.527, 7.887, 12.251], [6.676, 4.34, 11.253], [7.038, 2.917, 6.226], [7.885, 9.306, 10.176], [1.665, 5.462, 7.33], [6.622, 1.698, 10.796], [0.409, 6.218, 23.287], [9.039, 2.677, 19.603], [2.705, 4.688, 19.199], [8.049, 7.959, 21.278], [5.329, 0.964, 21.473], [0.818, 1.268, 18.941], [8.094, 2.707, 23.233], [1.743, 6.571, 18.888], [0.404, 2.718, 23.292], [8.062, 8.096, 19.088], [3.223, 8.027, 19.078], [0.756, 0.128, 14.762], [6.158, 6.681, 16.819], [0.402, 9.72, 23.293], [6.801, 4.458, 22.86], [9.482, 7.237, 15.811], [3.337, 4.336, 17.336], [4.121, 6.664, 16.163], [4.433, 7.939, 13.145], [4.548, 8.756, 17.496], [8.049, 4.456, 21.275], [8.093, 9.704, 23.238], [5.328, 4.464, 21.47], [1.551, 7.969, 22.864], [0.079, 0.966, 21.476], [2.705, 0.832, 19.222], [2.799, 7.975, 21.277], [3.628, 2.738, 19.511], [9.426, 9.715, 19.578], [8.049, 0.955, 21.28], [5.328, 7.967, 21.472], [0.539, 5.996, 16.552], [7.522, 0.95, 19.235], [0.076, 7.968, 21.477], [4.213, 2.714, 21.759], [6.8, 7.959, 22.863], [6.493, 2.733, 18.996], [9.842, 7.766, 17.858], [1.549, 0.968, 22.867], [8.098, 6.203, 23.233], [9.464, 2.713, 21.762], [9.298, 6.052, 19.616], [5.652, 2.712, 23.287], [2.845, 9.72, 23.238], [6.875, 6.446, 18.72], [8.966, 4.251, 17.541], [7.722, 4.471, 18.983], [2.378, 5.372, 15.876], [0.028, 9.957, 17.856], [7.416, 8.419, 16.979], [6.21, 4.64, 17.086], [10.179, 2.629, 17.874], [2.8, 4.466, 21.274], [2.85, 6.219, 23.228], [2.847, 2.722, 23.236], [9.466, 6.212, 21.761], [2.572, 6.37, 13.982], [3.958, 9.793, 19.762], [4.095, 6.215, 19.611], [9.462, 9.715, 21.764], [6.798, 0.959, 22.864], [3.789, 0.925, 17.498], [5.656, 6.212, 23.284], [4.217, 6.215, 21.756], [6.854, 9.618, 19.456], [0.078, 4.463, 21.476], [1.845, 9.153, 15.449], [0.843, 4.211, 18.586], [1.554, 4.466, 22.862], [4.212, 9.716, 21.763], [5.651, 9.712, 23.291], [2.799, 0.973, 21.281], [0.868, 5.329, 12.099], [7.708, 6.301, 15.58], [5.062, 2.567, 15.463], [4.288, 1.318, 14.488], [5.276, 5.342, 13.943], [7.828, 10.362, 16.0], [9.752, 9.342, 15.826], [8.315, 0.674, 14.218], [4.941, 2.902, 17.522], [6.497, 4.136, 14.928], [2.515, 1.256, 14.276], [0.123, 6.028, 18.356], [1.61, 2.683, 13.635], [6.273, 0.524, 17.284], [4.173, 6.057, 12.861], [1.926, 3.894, 14.829], [8.796, 0.899, 17.667], [0.448, 1.135, 16.519], [3.598, 8.348, 15.012], [1.828, 9.422, 18.488]]}, "run_times": ["melt and quench of 2 cells with the learned potential PET-MAD, 64 runs (164 atoms): 1,983 to 5,738 s each on 4 vCPUs (AMD EPYC, Intel Xeon).", "r²SCAN relaxation, 128 runs (164 atoms): 97 to 1,461 s each on 16 vCPUs (AMD EPYC, Intel Xeon).", "HSE06 single point, 4 runs (164 atoms): 412 to 609 s each on 16 vCPUs (AMD EPYC)."]}